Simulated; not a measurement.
{"material": "amorphous Si₄₀Hf₃₂Ta₂₈ oxide", "family": "amorphous high-κ oxides", "design": {"base": "Hf", "second": "Ta", "second_percent": 28, "third": "Si", "third_percent": 40, "fourth": null, "fourth_percent": 0, "nitrogen": 0}, "nominal_atomic_percent": {"Hf": 10.19, "O": 68.15, "Si": 12.74, "Ta": 8.92}, "method": "One cell of this glass, which learned potentials quenched from the melt and DFT then relaxed. One cell's values scatter about the glass's. Springs kept the hot anions from pairing. So fast a quench leaves more disorder than a real glass has, and the composition may really crystallise or unmix. VASP then calculated the cells in r²SCAN+rVV10 at one k-point, without spin. A cell counts as relaxed if no force is over 0.15 eV/Å. A learned potential proposes how the ions follow a strain or a field, and directions in which it slides are pinned. That can leave one cell's modulus a fifth too high. The moduli are Voigt's averages, an upper bound. Neighbours are counted within 1.32 times the cation's usual distance to its three nearest anions, and their means are over the cations. The mean bond length averages each kind of bond's median. The formation energy is from the elements' crystals and molecules, whose runs had their own cutoff and k-meshes, with no correction. The electrons' responses are plain r²SCAN's. The spectrum is of independent electrons on a finer mesh, with the empty bands raised by HSE06's shift. Tauc's line is fitted where α is 30,000 to 200,000 per cm, and no gap is given where it ends well below the cells' lowest transitions. The index is at 633 nm, from ε∞ in a finite field, with that spectrum's dispersion.", "check_against_measurements": {"summary": "Against measurements on dense films and bulk glasses of oxides and oxynitrides, this method's mean error, and its root-mean-square error in a change, were: density 1% low and 5% (45 cases); Young's modulus 18% low and 21% (29 cases); index 1% high and 3% (34 cases); dielectric constant κ 3% low and 37% (76 cases); Tauc gap 13% low and 23% (31 cases, and 1 with no value). Over amorphous materials of all sorts, they were 1% high and 2% for 50 bond lengths, and 1% high and 13% for 53 coordination numbers. No formation energy or thermal conductivity was compared.", "properties": {"density": {"bar": "met", "least_change_taken_as_resolved": "12%"}, "Young's modulus": {"bar": "missed, with an error in a change of 21% (23% among films), against a bar of 11% and 64% for predicting no change", "least_change_taken_as_resolved": "26%"}, "refractive index": {"bar": "missed, with an error in a change of 4.1% among films, against a bar of 3.5% and 19% for predicting no change", "least_change_taken_as_resolved": "7%"}, "dielectric constant κ": {"bar": "missed, with an error in a change of 37% (45% among films), against a bar of 15% and 90% for predicting no change", "least_change_taken_as_resolved": "57%"}, "Tauc gap": {"bar": "missed, with an error in a change of 23%, against a bar of 9% and 39% for predicting no change", "least_change_taken_as_resolved": "26%"}, "mean bond length": {"bar": "missed, with an error in a change of 2.7% among films, against a bar of 2% and 22% for predicting no change", "least_change_taken_as_resolved": "4%"}, "mean coordination number": {"bar": "missed, with an error in a change of 13% (15% among films), against a bar of 10% and 69% for predicting no change", "least_change_taken_as_resolved": "17%"}}}, "atoms_in_the_cell": {"Hf": 10, "O": 66, "Si": 13, "Ta": 8}, "density_g_per_cm3": 5.868, "youngs_modulus_gpa": 93.919, "mean_coordination": 5.194, "mean_bond_length_angstrom": 1.915, "formation_energy_ev_per_atom": -3.18, "static_dielectric_constant": 9.498, "refractive_index": 1.826, "tauc_gap_ev": 4.914, "bulk_modulus_gpa": 57.768, "shear_modulus_gpa": 38.209, "electronic_dielectric_constant": 3.244, "hse06_gap_between_levels_at_gamma_ev": 4.709, "failures": [], "structure_from_the_learned_potential": {"cubic_cell_side_angstrom": 11.012, "positions_angstrom": {"Hf": [[1.779, 10.152, 6.407], [9.799, 0.261, 7.446], [7.072, 7.986, 2.222], [3.651, 8.535, 1.658], [9.151, 10.165, 2.236], [1.919, 5.587, 1.882], [10.32, 8.084, 8.297], [10.025, 7.342, 0.646], [6.833, 9.785, 7.416], [2.604, 3.445, 7.61]], "O": [[1.432, 0.361, 4.667], [10.485, 4.737, 5.415], [2.596, 10.513, 1.852], [6.756, 2.484, 10.855], [4.27, 2.762, 6.465], [10.218, 4.099, 8.112], [10.129, 6.571, 7.163], [1.121, 4.449, 3.309], [5.763, 5.453, 7.804], [10.85, 9.52, 6.952], [0.703, 7.807, 9.715], [4.626, 4.827, 0.075], [0.079, 9.838, 2.743], [7.766, 4.996, 9.456], [8.721, 3.121, 1.589], [6.758, 10.443, 9.468], [3.644, 9.364, 10.705], [1.72, 3.558, 5.846], [0.116, 1.632, 2.038], [2.714, 7.179, 0.475], [3.504, 0.141, 6.618], [6.674, 3.046, 8.09], [1.352, 2.524, 9.008], [8.314, 10.395, 6.107], [9.207, 1.648, 6.128], [2.008, 4.365, 0.129], [6.01, 8.039, 7.634], [6.53, 1.838, 2.295], [5.316, 6.993, 1.586], [5.715, 9.657, 5.629], [4.727, 0.894, 9.652], [4.237, 7.383, 5.163], [3.527, 2.297, 0.582], [8.815, 9.579, 8.43], [2.671, 7.388, 3.027], [5.06, 10.869, 1.298], [1.868, 6.058, 5.208], [9.067, 0.729, 0.742], [2.012, 0.308, 10.14], [9.147, 0.498, 3.743], [8.004, 6.562, 0.785], [7.24, 9.98, 3.046], [4.358, 0.846, 4.036], [6.675, 7.537, 4.114], [10.576, 2.796, 10.766], [3.829, 6.94, 8.816], [3.838, 3.406, 9.198], [8.148, 4.85, 6.789], [3.813, 5.025, 2.496], [8.4, 1.104, 8.984], [7.605, 9.541, 0.676], [8.889, 7.384, 9.629], [6.208, 7.004, 9.941], [2.359, 9.179, 8.148], [10.517, 5.576, 10.618], [10.546, 0.256, 9.448], [6.75, 1.104, 4.807], [6.422, 4.442, 1.817], [1.674, 4.98, 8.483], [9.057, 8.135, 2.416], [0.878, 0.735, 7.484], [1.986, 8.679, 5.168], [4.89, 9.14, 3.228], [10.011, 9.35, 0.171], [6.077, 0.666, 7.37], [0.365, 6.778, 1.843]], "Si": [[5.415, 6.856, 8.522], [9.771, 5.018, 6.833], [5.058, 5.331, 1.557], [5.408, 8.393, 4.661], [7.105, 3.036, 1.362], [7.697, 6.437, 10.194], [0.957, 0.946, 9.125], [7.115, 4.584, 8.002], [1.034, 4.662, 4.904], [9.911, 2.146, 1.04], [8.33, 0.74, 5.105], [2.676, 7.336, 4.678], [3.495, 3.726, 10.72]], "Ta": [[3.679, 0.469, 0.061], [8.603, 10.402, 10.288], [6.537, 1.54, 9.193], [2.61, 8.109, 9.644], [0.319, 4.26, 9.665], [4.854, 1.137, 5.912], [5.817, 0.266, 3.0], [1.164, 0.247, 2.878]]}}, "structure_relaxed_by_dft": {"cubic_cell_side_angstrom": 10.961, "positions_angstrom": {"Hf": [[1.649, 10.075, 6.326], [9.724, 0.354, 7.365], [7.107, 7.924, 2.196], [3.694, 8.495, 1.627], [9.118, 10.136, 2.227], [1.914, 5.514, 1.897], [10.497, 8.213, 8.281], [10.068, 7.31, 0.658], [6.87, 9.725, 7.385], [2.64, 3.535, 7.602]], "O": [[1.418, 0.403, 4.694], [10.428, 4.823, 5.414], [2.562, 10.45, 1.822], [6.719, 2.506, 10.76], [4.149, 2.577, 6.461], [10.203, 4.234, 8.113], [10.202, 6.693, 7.172], [1.096, 4.38, 3.314], [5.681, 5.39, 7.791], [10.653, 9.597, 6.715], [0.612, 7.637, 9.989], [4.63, 4.792, 0.059], [0.082, 9.858, 2.781], [7.725, 5.004, 9.42], [8.673, 3.094, 1.583], [6.733, 10.359, 9.401], [3.448, 9.283, 10.572], [1.667, 3.556, 5.886], [0.124, 1.646, 2.011], [2.794, 7.029, 0.442], [3.462, 10.85, 6.732], [6.696, 3.04, 7.974], [1.339, 2.583, 8.898], [8.238, 10.438, 6.054], [9.09, 1.753, 6.066], [2.025, 4.258, 0.168], [6.15, 7.918, 7.422], [6.424, 1.762, 2.196], [5.318, 6.963, 1.559], [5.672, 9.666, 5.597], [4.725, 0.814, 9.622], [4.23, 7.349, 5.191], [3.591, 2.238, 0.656], [8.833, 9.539, 8.381], [2.749, 7.335, 2.981], [4.993, 10.594, 1.271], [1.908, 6.011, 5.163], [9.002, 0.733, 0.72], [1.992, 0.39, 10.081], [9.05, 0.586, 3.68], [7.988, 6.555, 0.764], [7.207, 9.914, 3.043], [4.245, 0.731, 4.013], [6.664, 7.511, 4.105], [10.54, 2.712, 10.654], [3.864, 7.089, 8.631], [3.86, 3.277, 9.191], [8.13, 5.001, 6.789], [3.808, 4.981, 2.48], [8.343, 1.1, 8.925], [7.574, 9.467, 0.679], [8.984, 7.355, 9.585], [6.244, 7.074, 9.818], [1.692, 8.821, 8.117], [10.457, 5.421, 10.796], [10.495, 0.244, 9.369], [6.63, 1.106, 4.741], [6.406, 4.408, 1.824], [1.755, 5.083, 8.574], [9.071, 8.11, 2.417], [0.869, 0.766, 7.426], [1.967, 8.638, 5.074], [4.833, 9.086, 3.253], [9.982, 9.351, 0.205], [6.049, 0.645, 7.322], [0.47, 6.828, 1.896]], "Si": [[5.445, 6.869, 8.404], [9.752, 5.164, 6.839], [5.057, 5.304, 1.543], [5.401, 8.35, 4.67], [7.058, 2.998, 1.337], [7.729, 6.473, 10.113], [0.932, 1.001, 9.06], [7.091, 4.594, 7.963], [1.011, 4.647, 4.903], [9.862, 2.133, 1.016], [8.229, 0.823, 5.043], [2.696, 7.299, 4.632], [3.523, 3.645, 10.712]], "Ta": [[3.648, 0.421, 0.072], [8.574, 10.346, 10.23], [6.485, 1.552, 9.105], [2.502, 7.904, 9.66], [0.344, 4.268, 9.677], [4.735, 0.942, 5.908], [5.75, 0.2, 2.988], [1.19, 0.299, 2.884]]}}, "run_times": ["melt and quench on the learned potential PET-MAD-S 1.6 (with VASP's single points, to correct its pressure), 6 runs (97 to 101 atoms): 7,497 to 9,800 s each on 4 vCPUs (AMD EPYC).", "r²SCAN+rVV10 relaxation in VASP, 6 runs (97 to 101 atoms): 288 to 927 s each on 16 vCPUs (AMD EPYC, Intel Xeon).", "r²SCAN response to a field in VASP, 4 runs (97 to 101 atoms): 1,549 to 2,278 s each on 16 vCPUs (AMD EPYC, Intel Xeon).", "r²SCAN+rVV10 force constants in VASP, 4 runs (97 to 101 atoms): 482 to 848 s each on 16 vCPUs (AMD EPYC, Intel Xeon).", "r²SCAN+rVV10 elastic constants in VASP, 6 runs (97 to 101 atoms): 674 to 1,284 s each on 16 vCPUs (AMD EPYC, Intel Xeon).", "HSE06 levels in VASP, 4 runs (97 to 101 atoms): 158 to 274 s each on 16 vCPUs (AMD EPYC, Intel Xeon).", "r²SCAN optical spectrum in VASP, 4 runs (97 to 101 atoms): 344 to 970 s each on 16 vCPUs (AMD EPYC, Intel Xeon).", "r²SCAN response to a field in VASP (again, by damped steps, as the Born charges had missed their sum rule), 2 runs (97 to 101 atoms): 1,458 to 1,777 s each on 16 vCPUs (AMD EPYC)."]}